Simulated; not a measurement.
{"formula": "SrMnSnBr6", "space_group": "P-31c", "property": "effective masses", "method": {"name": "r²SCAN+U+rVV10 without spin–orbit coupling or phonons, as the bare bands' conductivity masses, averaged over each edge's carriers at 300 K", "program": "The DFT code and BoltzTraP2 26.3.1", "known_error": "We have no test on magnets, whose masses depend strongly on the functional and the U."}, "notes": ["A carrier's mass is the harmonic mean over directions.", "The distance to the next band is the least at one k-point, among the states within 0.1 eV of the edge.", "Spin–orbit coupling on its heavy atoms can change the masses markedly.", "The moments are held in their order, which a real crystal may have lost at 300 K. Another order, even of nearly the same energy, can halve or double a heavy mass.", "These masses can depend strongly on the U, and with the same U two codes differed by a quarter in one of our tests. Real carriers in such a crystal may hop as small polarons, which are left out.", "The remaining notes are on the crystal's structure and ground state.", "In our tests on five chlorides and bromides, the gap in r²SCAN with a U was up to 1.5 eV too narrow.", "With spin–orbit coupling a gap in r²SCAN+U+rVV10 is usually too narrow, so it needn't be nearer the real one than the gap without.", "r²SCAN+U+rVV10 can choose the wrong magnetic order, or give one to a crystal that really has none."], "values": {"electron_mass_mₑ": 0.71, "electron_masses_by_direction_mₑ": {"in the ab plane": 0.81, "along c": 0.58}, "electron_density_of_states_mass_mₑ": 1.1, "effective_density_of_conduction_states_at_300_K_per_cm3": 2.8e+19, "conduction_bottom_at": "H", "distance_to_the_next_conduction_band_of_its_spin_eV": 0.3, "hole_mass_mₑ": 1.5, "hole_masses_by_direction_mₑ": {"in the ab plane": 1.6, "along c": 1.4}, "hole_density_of_states_mass_mₑ": 2.5, "effective_density_of_valence_states_at_300_K_per_cm3": 9.7e+19, "valence_top_at": "H", "distance_to_the_next_valence_band_of_its_spin_eV": 0.38}, "structure": {"cell": {"a": 7.274, "c": 12.667}, "sites": [["Sr", "2c", "1/3", "2/3", 0.25], ["Mn", "2d", "2/3", "1/3", 0.25], ["Sn", "2b", 0, 0, 0], ["Br", "12i", 0.0347, 0.3627, 0.6253]], "relaxed_in": "r²SCAN+U+rVV10 (U = 1.7 eV on Mn)", "starting_structure": "a calculated one from the Alexandria database"}, "ground_state": {"method": "r²SCAN+U+rVV10", "program": "dft", "energy_above_hull_meV_per_atom": 62, "magnetic_order": "antiferromagnetic"}, "notes_on_the_results": {"notes": ["The remaining notes are on the crystal's structure and ground state.", "The spins lie 7.3 Å or more apart and hardly couple, so they would be paramagnetic at all but the lowest temperatures."]}, "run_times": {"this_property": ["r²SCAN+U+rVV10 single point with band energies, 6 runs (18 atoms, 75 k-points, spin-polarised): from 27 s (bands at 2 k-points) to 5.0 min (bands at 135 k-points) on 16 vCPUs (Intel Xeon), summing to 15 min.", "BoltzTraP2, band interpolation and Boltzmann transport (18 atoms, 10 bands, 272 irreducible k-points): 6 s on 4 vCPUs (AMD EPYC).", "Together these used 4.1 vCPU-hours."]}}